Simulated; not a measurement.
{"formula": "C7H5Br2O2Re", "space_group": "P2_1/m", "property": "lattice thermal conductivity", "of": {"temperature_K": 600}, "method": {"name": "the phonons' Boltzmann equation with three-phonon, four-phonon and isotope scattering, and wave-like tunnelling between branches, on forces from r²SCAN+rVV10", "program": "The DFT code, phono3py 4.13 and FourPhonon 1.3, with our own scripts for the force constants", "known_error": "In our tests near 300 K, some in PBEsol, crystals that were too anharmonic for this method or had imaginary modes came out at 0.3 to 4 times the measured value."}, "notes": ["Wavevectors q are in the reciprocal axes of the conventional cell.", "The values leave out spin–orbit coupling."], "caution": "Some of these results are doubtful; see the notes after them.", "values": {"conductivity_W_per_m_K": null}, "structure": {"cell": {"a": 6.211, "b": 12.187, "c": 6.371, "beta": 108.69}, "sites": [["Re", "2e", 0.0079, 0.25, 0.4667], ["H", "2e", 0.8354, 0.25, 0.8393], ["H", "4f", 0.261, 0.571, 0.4243], ["H", "4f", 0.4238, 0.6398, 0.8479], ["C", "2e", 0.77, 0.25, 0.6605], ["C", "4f", 0.2209, 0.1498, 0.6548], ["C", "4f", 0.2811, 0.6553, 0.4798], ["C", "4f", 0.3733, 0.6923, 0.7041], ["O", "4f", 0.3497, 0.0898, 0.7682], ["Br", "4f", 0.0833, 0.1113, 0.188]], "relaxed_in": "r²SCAN+rVV10", "starting_structure": "a measured one from the Crystallography Open Database"}, "ground_state": {"method": "r²SCAN+rVV10", "program": "dft", "energy_above_hull_meV_per_atom": 222, "magnetic_order": "none"}, "notes_on_the_results": {"notes": ["The conductivity isn't settled, since the calculation gives its phonons a mean width of 40.1% of their frequencies, counting none as over 100%, which is too wide for the method, whose limit is 8%. That width may be the method's error, since the crystal has stiff bonds, with phonons up to 3264 cm⁻¹, and where such bonds swing, as in a molecular ion, this method can overstate four-phonon scattering. Without four-phonon scattering, whose calculated rates are unsure once they are so high, the mean width would be 5.3%. The fitted force constants give no imaginary phonon.", "Much of the heat would pass by tunnelling between modes, which this method overestimates in a crystal of weakly bound layers, chains or molecules. The solution itself came to 2.36 W/(m K), as a mean over directions. That and the figures below may be far off, and count as no values. In our tests, crystals that were too anharmonic mostly came out at 0.4 to 0.9 times their measured conductivities, but CuI at 4 times. The force constants were fitted to the forces in 70 randomly displaced supercells, with Born charges found by perturbation theory with r²SCAN.", "By direction, the solution came to 0.58 W/(m K) along a, 3.36 along b and 2.62 along c, and its principal values are 0.50, 3.22 and 3.36. The lowest lies 9° from a. The lowest isn't settled, since much of it is tunnelling between modes, which this method overestimates across weakly bound layers or chains. The middle principal value, 3.22, may be too high, since 98% of it is tunnelling between modes, which this method overestimates across weakly bound chains or molecules.", "The heat capacity is 2.18 MJ/(m³ K). In displacements as large as classical thermal motion's, the cubic forces are 21% of the harmonic ones. The strongest bonds set that figure, which says little of a loosely held atom. Over all the modes, most of which carry little heat, the phonons' widths are on average 40.1% of their frequencies, and would be 5.3% without four-phonon scattering. Four-phonon collisions make 45% of the scattering of those that carry the heat.", "Half of the heat is carried by phonons below 24 cm⁻¹, and nine tenths below 46, in a spectrum that reaches 3264 and whose widest gap runs from 2068 to 3201. Half is carried by free paths of over 2.0 nm, in modes that hold 0.51% of the heat capacity. Half is carried by phonons that are faster than 1.7 km/s, and half by those that live longer than 1.3 ps. These medians follow whichever modes still carry the heat, so more scattering can raise them.", "By frequency, 21% of the heat is carried below 20 cm⁻¹, and from there, in steps of 10 cm⁻¹, the shares are 49, 9, 13, 3 and 2%, with 4% above 70. By branch, counted from the lowest at each wavevector, the first 6 carry 21, 30, 19, 9, 9 and 2%, and the other 96 together 9%.", "These are the 8 modes with the largest shares of the heat on this mesh of 147 wavevectors, each with its number of equivalent wavevectors, its frequency, speed and lifetime, and their joint share: branch 3 at q = (1/7, 0, −1/7), ×2, 24 cm⁻¹, 2.6 km/s, 3.4 ps, 6.6%; branch 3 at q = (1/7, 0, 0), ×2, 22 cm⁻¹, 2.7 km/s, 3.1 ps, 6.4%; branch 2 at q = (1/7, 0, −1/7), ×2, 15 cm⁻¹, 2.1 km/s, 4.2 ps, 5.6%; branch 2 at q = (1/7, 1/3, −1/7), ×4, 23 cm⁻¹, 1.9 km/s, 2.8 ps, 5.3%; branch 2 at q = (1/7, 1/3, 0), ×4, 22 cm⁻¹, 2.1 km/s, 1.3 ps, 3.2%; branch 1 at q = (1/7, 1/3, 1/7), ×4, 22 cm⁻¹, 1.8 km/s, 2.0 ps, 2.9%; branch 2 at q = (1/7, 0, 0), ×2, 12 cm⁻¹, 1.9 km/s, 2.9 ps, 2.9%; branch 2 at q = (1/7, 0, 1/7), ×2, 21 cm⁻¹, 2.1 km/s, 2.0 ps, 1.9%. The modes nearest Γ also stand for the longer waves that the mesh misses, so their shares, and those of the lowest frequencies, depend on the mesh. The four-phonon rates are sampled at random, so the lifetime and share of a mode that is scattered mostly that way can be far off.", "It would be 6% higher without four-phonon scattering, the same with one isotope of each element, and the same by relaxation times. Tunnelling between modes gives 97% of it, or 2.3 W/(m K), which is left out of the shares of the heat above. In grains of 100 nm, whose walls scatter every phonon, it is 2.36 W/(m K), or 100% as much. That includes 2.3 W/(m K) of tunnelling, which was calculated again with the walls' scattering added to the modes' widths. Of the heat in those grains, tunnelling aside, half is carried below 24 cm⁻¹ and nine tenths below 47, and the lowest three branches carry 70%. Tunnelling isn't calculated again for the mean values without four-phonon scattering and with one isotope of each element, but is held at 2.3 W/(m K).", "By the fitted force constants, the lowest optical mode at Γ is 20 cm⁻¹, moving the atoms mostly along a, with 41% of its kinetic energy on Re, 37% on Br and 17% on C; and the lowest mode of the waves that double the cell, at q = (0, 1/2, 0), is 11 cm⁻¹, moving the atoms mostly along a, with 39% of its kinetic energy on Re, 36% on Br and 18% on C. Under 40 cm⁻¹ the fit can be off by tens of cm⁻¹, and can hide a weak instability. A mode can be low because its atoms are heavy, so these shares needn't show which atom is held most loosely.", "At 600 K its phonons are strongly damped. Heat then also shifts their frequencies, which is left out, and can change the value by a third or more. The widths and the four-phonon share may be too high, and the conductivity too low, since the crystal has stiff bonds, with phonons up to 3264 cm⁻¹, and where such bonds swing, as in a molecular ion, this method can overstate four-phonon scattering. Hydrogen's zero-point motion is large, and its effect on the force constants is left out. In our test, r²SCAN gave LiH 1.5 times its measured conductivity, and NaH 3 times a pressed pellet's.", "In its harmonic spectrum, by frozen waves, a mode at Γ or on the zone's boundary is too soft, beside the calculation's noise, to be sure of its frequency or that it's real.", "The remaining notes are on the crystal's structure and ground state.", "Its volume ends 6% smaller than in the measured structure from which it began. The calculation leaves out thermal and zero-point expansion.", "In our tests on crystals of molecules, so narrow a gap in r²SCAN+rVV10 was typically 25 to 40% narrower than HSE06's."]}, "run_times": {"this_property": ["Drawing of randomly displaced supercells: 4 s on 4 vCPUs (AMD EPYC).", "r²SCAN+rVV10 single point, 74 runs: from 11 s (102 atoms, 6 k-points) to 58 s (170 atoms, 6 k-points) on 16 vCPUs (Intel Xeon), summing to 31 min.", "r²SCAN DFPT permittivity and Born charges with their ground state (34 atoms, 40 k-points, further k-points of its own for the field's response): 34 s on 16 vCPUs (Intel Xeon).", "phono3py and FourPhonon, phonon Boltzmann transport with three-phonon scattering and randomly sampled four-phonon processes, after a fit of force constants to given forces (34 atoms, 147 three-phonon q-points): 13 min on 16 vCPUs (AMD EPYC).", "Together these used 12 vCPU-hours."]}}